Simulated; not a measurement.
{"formula": "CsRbHgBr4", "space_group": "P2_1/m", "property": "spin–orbit splittings at the band edges", "method": {"name": "r²SCAN with spin–orbit coupling", "program": "dft", "known_error": "In our tests on 11 semiconductors with no atom heavier than tellurium, r²SCAN's split-off energies were typically 5% under the measured ones (in Carrier and Wei, arXiv:cond-mat/0403409), while its gaps are usually too narrow, and its spin splittings have had only one test against measurement (Sakano et al., arXiv:1205.3005)."}, "notes": ["The bands, and so the gap, were made self-consistent with spin–orbit coupling, with no atom moved.", "The crystal has an inversion, which with time reversal keeps every level twofold, so no band's spins are split.", "The remaining notes are on the crystal's structure and ground state.", "The gap of a halide in r²SCAN+rVV10 is typically 25 to 35% too narrow, by our tests."], "values": {"r²SCAN_gap_without_the_coupling_eV": 2.7, "r²SCAN_gap_with_the_coupling_eV": 2.64, "valence_top_at": "Γ", "conduction_bottom_at": "Γ", "valence_spin_splitting_meV": 0, "valence_spin_splitting_coefficient_α_eV_Å": 0, "conduction_spin_splitting_meV": 0, "conduction_spin_splitting_coefficient_α_eV_Å": 0}, "structure": {"cell": {"a": 7.048, "b": 7.673, "c": 10.414, "beta": 111.94}, "sites": [["Cs", "2e", 0.2076, 0.25, 0.4144], ["Rb", "2e", 0.3057, 0.25, 0.9628], ["Hg", "2e", 0.6949, 0.25, 0.7863], ["Br", "2e", 0.9167, 0.25, 0.6369], ["Br", "2e", 0.8821, 0.25, 0.059], ["Br", "4f", 0.4447, 0.519, 0.7305]], "relaxed_in": "r²SCAN+rVV10", "starting_structure": "a calculated one from the Alexandria database"}, "ground_state": {"method": "r²SCAN+rVV10", "program": "dft", "energy_above_hull_meV_per_atom": 7, "magnetic_order": "none"}, "notes_on_the_results": {"notes": ["Without the coupling, neither edge is a threefold level that lies clear of the other bands, so no split-off energy is given."]}, "run_times": {"this_property": ["r²SCAN single point, 2 runs (14 atoms): 20 s (24 k-points) and 44 s (72 k-points) on 4 vCPUs (Intel Xeon).", "r²SCAN single point with band energies (14 atoms, 24 k-points, bands at 55 k-points): 9 s on 16 vCPUs (Intel Xeon).", "r²SCAN single point with band energies (14 atoms, 24 k-points, bands at 5 k-points): 25 s on 4 vCPUs (Intel Xeon).", "r²SCAN+SOC single point with band energies (14 atoms, 24 k-points, with a search for the band edges over many further k-points): 38 s on 16 vCPUs (Intel Xeon).", "Together these used 18 vCPU-minutes."]}}